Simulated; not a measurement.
{"formula": "Ba2La2Se5", "space_group": "Cmce", "property": "surface energy and band edges", "of": {"face": "(2 0 1)", "termination": "La, with BaSe2 at 0.35 Å beneath it as cut"}, "method": {"name": "r²SCAN+rVV10 on a slab, with HSE06 for the band edges that are marked so", "program": "dft", "known_error": "In our tests on ten faces, ionisation energies were on average 0.4 eV off in HSE06 and 0.8 in r²SCAN, and up to 1.1 and 1.7 too low (MgO), and seven faces' affinities 0.3 and 0.4 eV off on average, and up to 0.9 and 1.2; the surface energy is untested."}, "notes": ["The cut breaks 8.4 Ba–Se (3.15 to 3.37 Å) and 8.4 La–Se (2.98 to 3.27 Å) bonds per nm², for the two new faces together.", "The slab is bare and stoichiometric. A learned potential (PET-OMat) chose its cut and starting positions, from which r²SCAN+rVV10 relaxed it, with its middle held. A reconstruction may have been missed.", "The remaining notes are on the crystal's structure and ground state.", "The gap in r²SCAN+rVV10 is typically 20 to 30% too narrow, by our tests."], "structure": {"cell": {"a": 15.768, "b": 8.296, "c": 8.306}, "sites": [["Ba", "8d", 0.2, 0, 0], ["La", "8f", 0, 0.1594, 0.3401], ["Se", "4a", 0, 0, 0], ["Se", "16g", 0.1266, 0.1526, 0.6508]], "relaxed_in": "r²SCAN+rVV10", "starting_structure": "a calculated one from the Alexandria database", "slab": {"atoms": 54, "thickness_A": 17.2, "surface_cell": {"a": 8.3, "b": 12.18, "gamma": 109.9}}}, "values": {"surface_energy_J_per_m2": 0.73, "ionisation_energy_eV": 4.24, "electron_affinity_eV": 2.51, "ionisation_energy_hse06_eV": 4.46, "electron_affinity_hse06_eV": 2.33, "gap_at_face_eV": 1.73, "tensile_surface_stress_averaged_over_directions_N_per_m": 0.2, "outer_atoms_move_out_from_slab_middle_A": {"La": -0.46}}, "ground_state": {"method": "r²SCAN+rVV10", "program": "dft", "energy_above_hull_meV_per_atom": 6, "magnetic_order": "none"}, "run_times": {"this_property": ["The learned potential PET-OMat, first guess at the structure, which DFT may not use (18 atoms): 9 s on 4 vCPUs (AMD EPYC).", "The learned potential PET-OMat, screening and relaxations of candidate slabs, 3 runs (at most 128 atoms): from 2.2 min (1 face) to 6.8 min (14 faces) on 16 vCPUs (AMD EPYC), summing to 11 min.", "r²SCAN+rVV10 relaxation in a fixed cell (36 atoms, 4 k-points, cell with vacuum, 4 steps): 77 s on 4 vCPUs (Intel Xeon 6975P-C).", "r²SCAN+rVV10 relaxation in a fixed cell, 3 runs (4 k-points, cell with vacuum): from 28 s (54 atoms, 5 steps) to 3.9 min (108 atoms, 4 steps) on 16 vCPUs (Intel Xeon), summing to 5.0 min.", "r²SCAN+rVV10 relaxation in a fixed cell, 2 runs (4 k-points, cell with vacuum): 4 s (36 atoms, 5 steps) and 6 s (72 atoms, 6 steps) on one H100 GPU.", "r²SCAN+rVV10 single point, 6 runs: from 21 s (18 atoms, 36 k-points) to 52 s (36 atoms, 9 k-points, cell with vacuum) on 4 vCPUs (Intel Xeon), summing to 4.1 min.", "r²SCAN+rVV10 single point, 5 runs (cell with vacuum): from 19 s (54 atoms, 9 k-points) to 1.8 min (108 atoms, 6 k-points) on 16 vCPUs, summing to 4.2 min.", "r²SCAN+rVV10 single point (36 atoms, 9 k-points, cell with vacuum): 4 s on one H100 GPU.", "r²SCAN+rVV10 single point with band energies, 3 runs (cell with vacuum): from 74 s (54 atoms, 9 k-points, bands at 16 k-points) to 6.6 min (108 atoms, 6 k-points, bands at 14 k-points) on 16 vCPUs (Intel Xeon), summing to 10 min.", "r²SCAN+rVV10 single point with band energies (18 atoms, 3×3×3 k-mesh, bands at 1 k-point): 34 s on 4 vCPUs (Intel Xeon).", "HSE06 single point with band energies (18 atoms, 3×3×3 k-mesh, bands at 2 k-points): 31 s on 16 vCPUs (Intel Xeon).", "HSE06 single point, 3 runs (cell with vacuum): from 76 s (36 atoms, 4 k-points) to 6.0 min (72 atoms, 2 k-points) on 16 vCPUs (Intel Xeon), summing to 9.2 min.", "Together these used 11 vCPU-hours and 14 s of an H100.", "These runs were for 3 cuts of its faces together."]}}